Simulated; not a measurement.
{"formula": "Cs2ZnPdF6", "space_group": "Fm-3m", "property": "magnetic ordering temperature, exchange couplings and magnons", "method": {"name": "r²SCAN fit to collinear orders' energies, with a classical Monte Carlo", "program": "The DFT code and UppASD 6.0.2", "known_error": "On insulators in our tests, it came within a quarter of the measured ordering temperature for 8 of 17, and was mostly too high."}, "notes": ["The couplings are from the energies of collinear orders, with the relaxed crystal held. 10 runs were made, in cells of up to 40 atoms. The k-meshes have 16 to 36 points.", "The Curie–Weiss temperature is much rougher than an ordering temperature, and can have the wrong sign where couplings compete.", "A coupling's neighbours are the number of such pairs that an atom of its first site has, on average.", "With the same couplings, quantum spins S would have mean-field and Curie–Weiss temperatures (S + 1)/S times as large as these classical ones.", "The remaining notes are on the crystal's structure and ground state.", "r²SCAN can choose the wrong magnetic order, or give one to a crystal that really has none."], "caution": "Some of these results are doubtful; see the notes after them.", "structure": {"cell": {"a": 8.594}, "sites": [["Cs", "8c", 0.25, 0.25, 0.25], ["Zn", "4a", 0, 0, 0], ["Pd", "4b", 0.5, 0.5, 0.5], ["F", "24e", 0.2406, 0, 0]], "relaxed_in": "r²SCAN", "starting_structure": "a calculated one from the Alexandria database"}, "values": {"neel_temperature_K": null, "mean_field_temperature_K": 38, "curie_weiss_temperature_K": -113, "model_keeps_the_order": true, "magnon_bandwidth_meV": 20, "fastest_magnon_speed_km_per_s": 13, "mean_spins_with_what_they_induce_μB": {"Pd": 2.0}, "chief_couplings": [{"pair": "Pd–Pd", "distance_Å": 6.08, "neighbours": 12, "spins": "67% opposed", "J_meV": -2.44}]}, "ground_state": {"method": "r²SCAN", "program": "dft", "energy_above_hull_meV_per_atom": 28, "magnetic_order": "antiferromagnetic"}, "notes_on_the_results": {"notes": ["They are fitted to E = −Σ J e·e over pairs of unit vectors, so a positive J favours parallel spins. There are 2 couplings, out to 8.6 Å, which take in those of longer bonds. Of the couplings, 1 is too small to tell from none, and taken as none. The fit misses the energies by 0.02 meV per spin, where those energies span 20 meV per spin.", "All of one atom's couplings add up to: Pd +9.76 meV. In such a sum each counts as positive where it favours this order. In the model, parallel spins lie 20 meV per spin above this order, with the structure held.", "In the model this order is stable against every small turn, so no spiral, canting or other order lies lower.", "In a classical Monte Carlo (UppASD) it orders at 12 K, against 38 K in mean field. In two directions or three the order has next to no stiffness against a slow twist, since its couplings are weak there, or cancel. The Monte Carlo's figure then rests on what little holds the order together, and on the shape of the sample that was simulated, so it isn't given as a value. Whether and where the real crystal orders would also depend on quantum fluctuations and on the anisotropy, which is left out.", "The magnons are from linear spin-wave theory without anisotropy. The long waves' speed in the slowest direction couldn't be settled.", "The remaining notes are on the crystal's structure and ground state.", "Without a U, the gap in r²SCAN of a compound with moments on an open d shell can be several times too narrow."]}, "run_times": {"this_property": ["r²SCAN single point, 6 runs (spin-polarised): from 9 s (20 atoms, 36 k-points) to 19 s (40 atoms, 16 k-points) on 4 vCPUs (AMD EPYC), summing to 71 s.", "r²SCAN single point, 4 runs (40 atoms, 16 k-points, spin-polarised): 16 to 23 s each on 16 vCPUs (Intel Xeon), summing to 79 s.", "UppASD, classical Heisenberg Monte Carlo temperature scan with the model's ground state and spin waves (2 spins and 12 couplings per cell, supercells of some thousands of spins): 23 s on 16 vCPUs (AMD EPYC).", "Together these used 32 vCPU-minutes."]}}